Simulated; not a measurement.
{"formula": "TbMnO3", "space_group": "Pnma", "property": "relaxed structure and ground state", "method": {"name": "LDA", "program": "our DFT code", "in_general": "The crystal is relaxed with density functional theory in our DFT code, a plane-wave PAW code, using LDA, the local density approximation, with spin. DFT starts from a learned potential's guess (PET-MAD or PET-OMat) where that lies near the starting structure, and from the starting structure too where the guess goes far. A few collinear magnetic orders are tried wherever a moment survives, and the relaxation keeps the starting symmetry unless such an order lowers it. All this is at 0 K, for perfectly ordered crystals, without zero-point energy, spin–orbit coupling, a Hubbard U or long-range dispersion forces.", "caveats": ["Holding 4f in the core can leave false steps in formation energy against La and Lu, which keep it in the valence. We haven't measured them in LDA. A frozen 4f shell overstates the lanthanides' contraction. In our r²SCAN tests against measured cells, insulators' volumes were typically 2% too large with Pr or Nd and 1 to 2% too small with Dy to Tm, against 0.5% too large with Y, La or Lu.", "The ground state's runs didn't search the filling of the open d or f shell, so a state of lower energy, perhaps with a gap, may have been missed.", "Its PAW files were made for PBE, and in tests two programs' LDA formation energies typically differed by 0.01 eV per atom, and by 0.02 in oxides.", "Our PAW files hold the 4f electrons of Tb in the core, as those of a trivalent ion, so its 4f moments and levels are left out unless a method treats that shell by name."]}, "notes": ["Tb is calculated as trivalent, with its 4f electrons held in the core, so their moment and levels are left out. Its PAW file is pslibrary's, regenerated by Quantum ESPRESSO 7.5's atomic code with an added f projector that was set by agreement with VASP.", "Holding 4f in the core can leave false steps in formation energy against La and Lu, which keep it in the valence. We haven't measured them in LDA. A frozen 4f shell overstates the lanthanides' contraction. In our r²SCAN tests against measured cells, insulators' volumes were typically 2% too large with Pr or Nd and 1 to 2% too small with Dy to Tm, against 0.5% too large with Y, La or Lu."], "structure": {"cell": {"a": 5.696, "b": 7.244, "c": 5.13}, "sites": [["Tb", "4c", 0.0839, 0.25, 0.4781], ["Mn", "4a", 0, 0, 0], ["O", "4c", 0.4709, 0.25, 0.6033], ["O", "8d", 0.182, 0.5504, 0.6984]], "relaxed_in": "LDA", "starting_structure": "a measured one from the Crystallography Open Database", "before_relaxation": {"space_group": "Pnma", "cell": {"a": 5.856, "b": 7.401, "c": 5.302}, "sites": [["Tb", "4c", 0.081, 0.25, 0.4836], ["Mn", "4a", 0, 0, 0], ["O", "4c", 0.4694, 0.25, 0.6083], ["O", "8d", 0.1733, 0.5523, 0.7085]]}}, "values": {"volume_Å3_per_atom": 10.58, "density_g_per_cm3": 8.22, "formation_energy_eV_per_atom": -2.924, "band_gap_eV": 0.0, "magnetic_order_without_4f_moments": "antiferromagnetic", "net_spin_moment_without_4f_moments_μB_per_formula_unit": 0.0, "largest_atomic_spin_moment_without_4f_moments_μB": 2.77}, "measured": ["Measured at an unlisted temperature: a = 5.856 Å, b = 7.401 Å and c = 5.302 Å (Blasco et al., Physical Review B 62, 5609, 2000; COD 1525688). The relaxed volume is 7.9% smaller. In the measured cell, the relaxed fractional coordinates put every atom within 0.08 Å of its measured place."], "notes_on_the_results": {"notes": ["Relaxed TbMnO₃: space group Pnma, 20 atoms in the primitive cell, 10.58 Å³ per atom, 8.22 g/cm³", "Neighbours: Tb has 8 O at 2.24 to 2.51 Å [1 more O at 3.05 Å]. Mn has 6 O (2 at 1.89, 2 at 1.90 and 2 at 2.11 Å) [MnO₆ octahedron, uneven bonds]. O1 has 2 Mn at 1.89 Å (146° apart) and 2 Tb at 2.24 and 2.30 Å. O2 has 2 Mn at 1.90 and 2.11 Å and 3 Tb (1 at 2.28, 1 at 2.43 and 1 at 2.51 Å). The shortest Tb–Mn distance is 2.98 Å, Mn–Mn 3.62 Å and Tb–Tb 3.69 Å.", "Formation energy: −2.924 eV per atom, from hcp Tb (space group P6_3/mmc), α-Mn (space group I-43m) and O₂ molecules.", "Magnetism: antiferromagnetic, with no net moment. Spins are opposed in all of the Mn–Mn pairs at 3.62 Å and in half at 3.83 Å. The spins form (120) layers 1.5 Å apart, two up and two down. The pairs that O bridges at over 140° are Mn–O–Mn at 3.62 Å (146°), all opposed; and Mn–O–Mn at 3.83 Å (146°), half opposed. The moments within atomic spheres, whose radii are about 0.4 of each atom's shortest bond and so grow with it, are Mn ±2.77; O2 ±0.05 and 0.00 μB. Tb's 4f moment is left out, since its 4f electrons are held in the core.", "This is the lowest state found from 29 collinear starts. On one structure close to the final one, rougher runs with fewer k-points give the states these energies in meV per Mn, by the share of Mn–Mn pairs that are opposed: this order (all at 3.62 Å, half at 3.83 Å and none at 5.13 Å), −74; all at 3.62 Å, half at 3.83 Å and all at 5.13 Å, −48; all at 3.62 Å, all at 3.83 Å and none at 5.13 Å, −48; all at 3.62 Å, none at 3.83 Å and none at 5.13 Å, −32; parallel, 0. With each relaxed and with the full k-points, this state lies 25 meV per Mn below parallel spins. The list leaves out further states, from −15.0 up.", "This order shifts atoms by up to 0.05 Å, which is averaged out in the structure above. Before that averaging, Mn has 6 O at 1.89 to 2.15 Å.", "Band gap (LDA): none, as the valence and conduction bands overlap, by at least 0.04 eV. The density of states at the Fermi level, averaged over about 0.1 eV, is 0.06 per eV per atom."]}, "run_times": {"this_calculation": ["Our DFT code, LDA single point, 19 runs (20 atoms): from 11 s (96 k-points, light settings) to 1.9 min (96 k-points, spin-polarised, light settings) on 4 vCPUs, summing to 11 min.", "Our DFT code, LDA single point, 27 runs (spin-polarised): from 9 s (40 atoms, 48 k-points, light settings) to 7.1 min (40 atoms, 256 k-points) on 16 vCPUs, summing to 25 min.", "Our DFT code, LDA relaxation, 8 runs (spin-polarised): from 50 s (20 atoms, 200 k-points, 5 steps) to 27 min (40 atoms, 96 k-points, 12 steps) on 16 vCPUs, summing to 65 min.", "Our DFT code, LDA single point with band energies, 2 runs (40 atoms, 256 k-points, spin-polarised): 2.5 min (bands at 15 k-points) and 5.3 min (bands at 127 k-points) on 16 vCPUs.", "Together these used 27 vCPU-hours."]}}